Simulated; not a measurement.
{"formula": "Y2NiAl2", "space_group": "Immm", "property": "orbital make-up of the electronic states", "method": {"name": "r²SCAN, with Löwdin's projections of the states", "program": "our DFT code", "known_error": "In our tests on 61 crystals, our DFT code and VASP agreed within 0.05 eV on a centre and 1 point on a share nine times in ten, but another choice of orbitals often changes a share by 10 to 60% of itself, and typically moves a centre by 0.1 eV, or by 0.3 for an early metal's d and 0.7 for a metal's p."}, "notes": ["Our DFT code projects the states on free atoms' orbitals, made orthogonal by Löwdin's method, and our own script averages over energy, so counts and shares are approximate.", "A shell's centre is the mean energy of the middle 80% of its filled states, over all its element's atoms, and its marks are the means around their 10% and 90% points. Its count includes its share of the bonds, so a formally empty shell has one too.", "Energies are from the Fermi level, and states are counted down to −12 eV, or −17 for Y 4d and Al 3p. A shell may have gaps between its marks, so its centre is a mean and needn't be a level. Weight in a distant band can pull a mark far out, and the centre too.", "Densities of states are of both spins, and are converged to about 5%, except beside narrow peaks and in dips. Those at the Fermi level are averaged over about 0.1 eV, so beside a steep edge they take in its tail.", "The rest of the states lies in shells that aren't named, such as most elements' outer s, or in no orbital, as between the atoms. Most metals' empty p shells aren't projected on, so their neighbours' counts and shares take in part of that weight.", "The d shell of Y is wide enough to take in part of the neighbours' states, so its weight in the filled states and at the Fermi level can be too high."], "structure": {"cell": {"a": 4.197, "b": 5.325, "c": 9.35}, "sites": [["Y", "4i", 0, 0, 0.3021], ["Ni", "2b", 0, 0.5, 0.5], ["Al", "4g", 0, 0.2445, 0]], "relaxed_in": "r²SCAN", "starting_structure": "a calculated one from the Alexandria database"}, "values": {"filled_shells": {"Y 4d": {"electrons_per_atom": 2.0, "centre_eV": -1.65, "lower_mark_eV": -4.8, "upper_mark_eV": -0.2}, "Ni 3d": {"electrons_per_atom": 8.8, "centre_eV": -1.86, "lower_mark_eV": -2.7, "upper_mark_eV": -1.1}, "Al 3p": {"electrons_per_atom": 2.5, "centre_eV": -2.35, "lower_mark_eV": -5.4, "upper_mark_eV": -0.4}}, "states_at_the_fermi_level_per_eV_per_atom": 0.81, "mean_states_per_eV_per_atom_in_ranges_from_the_fermi_level": {"−1.5 to 0 eV": 0.78, "−0.3 to 0 eV": 0.72, "0 to 0.3 eV": 0.79, "0 to 1.5 eV": 0.74}, "shares_at_the_fermi_level_percent": {"Y 4d": 52, "Al 3p": 23, "Ni 3d": 15, "the rest": 9}, "states_at_the_fermi_level_per_eV_per_atom_of_its_element": {"Y 4d": 1.06, "Ni 3d": 0.61, "Al 3p": 0.48}}, "ground_state": {"method": "r²SCAN", "program": "our DFT code", "energy_above_hull_meV_per_atom": 103, "magnetic_order": "none"}, "notes_on_the_results": {"notes": ["Within 1.5 eV of the Fermi level the density of states, per eV and atom and averaged over about 0.1 eV, is highest (1.09) at the lower end of that range. Within 1.5 eV of the Fermi level it is lowest (0.41) at the upper end of that range."]}, "run_times": {"this_property": ["Our DFT code, r²SCAN single point with density of states (5 atoms, 9×9×9 k-mesh, 17×17×17 k-mesh for the density of states): 15 s on 16 vCPUs (AMD EPYC)."]}}